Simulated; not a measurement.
{"formula": "TlH2PO3", "space_group": "Pna2_1", "property": "second-order optical susceptibility", "method": {"name": "r²SCAN perturbation theory to third order, for the electrons at low frequency with the ions held", "program": "The DFT code, with our own scripts for the figures over directions", "known_error": "In our tests on 17 crystals with gaps over 1.5 eV in r²SCAN, a main entry was typically 15% from the one measured with infrared light and at worst 3 times it, in NaNO₂, and small entries were far rougher."}, "notes": ["The response has local fields but no excitons, and keeps r²SCAN's own gap, which is about 4.1 eV on its k-mesh, though a mesh can miss the band edges.", "d is half of χ⁽²⁾, in Voigt's notation with x, y and z along a, b and c. Symmetry, and Kleinman's at low frequency, gives the entries that aren't listed, and all change sign in the inverted crystal.", "A powder's d is Kurtz and Perry's root mean square over orientations, which ignores phase matching. The largest d is a size, without its sign.", "Miller's ratio is the powder's d over the cube of the mean linear susceptibility.", "The groups that contain hydrogen are held in one orientation here. In a real crystal such groups often turn or are disordered, which can average their share of the effect away.", "The tests that give the known error had no compound of Tl.", "The values leave out spin–orbit coupling.", "The remaining notes are on the crystal's structure and ground state.", "The gap in r²SCAN is typically 20 to 30% too narrow, by our tests.", "With spin–orbit coupling a gap in r²SCAN is usually too narrow, so it needn't be nearer the real one than the gap without."], "structure": {"cell": {"a": 6.655, "b": 6.842, "c": 8.879}, "sites": [["Tl", "4a", 0.0079, 0.0556, 0], ["H", "4a", 0.0543, 0.3917, 0.3688], ["H", "4a", 0.2186, 0.6969, 0.2185], ["P", "4a", 0.0333, 0.5091, 0.747], ["O", "4a", 0.1334, 0.6535, 0.6438], ["O", "4a", 0.1491, 0.5885, 0.1606], ["O", "4a", 0.1671, 0.3507, 0.8133]], "relaxed_in": "r²SCAN", "starting_structure": "a calculated one from the Materials Cloud three-dimensional crystals database, as copied in the data set Massive Atomic Diversity"}, "values": {"powder_d_pm_per_V": 0.93, "largest_d_with_pump_and_harmonic_polarised_alike_pm_per_V": 1.31, "light_polarised_for_that_d": "at θ = 52° from z and φ = 90° from x", "d_pm_per_V": {"d32": 1.05, "d31": 0.67, "d33": 0.44}, "refractive_indices_for_light_polarised": {"along a": 1.734, "along b": 1.741, "along c": 1.719}, "miller_ratio_pm_per_V": 0.117}, "ground_state": {"method": "r²SCAN", "program": "dft", "energy_above_hull_meV_per_atom": 9, "magnetic_order": "none"}, "run_times": {"this_property": ["r²SCAN DFPT Raman tensors and χ⁽²⁾ with their ground state (28 atoms, 18 k-points, 48-point k-mesh for the density and further k-points of its own for the field's response): 62 s on 16 vCPUs (AMD EPYC)."]}}